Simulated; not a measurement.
{"formula": "Mn3B4", "space_group": "Immm", "property": "phonon-limited electrical resistivity", "method": {"name": "Harmonic phonons and their coupling to each spin's electrons by linear response in PBEsol, without spin–orbit coupling, and then the Boltzmann equation with the spins held in the ground state's order, whose result our own script scales to the converged plasma energies", "program": "dft", "known_error": "It leaves out magnons and disorder of the spins, and in our tests it gave 0.24 to 0.79 times the measured resistivities of seven magnets that are ordered at 300 K, and Fe's current a polarisation of 21%, against 77% measured in a film (arXiv:2412.20531)."}, "notes": ["The mesh of phonons stands for a supercell 12 Å wide.", "The resistivity that is given without an axis is the inverse of the conductivity's mean over directions, any mean free path is a mean too, and each plasma energy a root mean square.", "Magnons and disorder of the spins are left out. They add to the resistivity and mix the two spins' currents, the more so the nearer the ordering temperature is, which isn't calculated here.", "A magnet's phonons are interpolated plainly, with no correction from the mesh for the Fermi surface, which can put λ a fifth or more off.", "These numbers are for spins that are held in order, which can itself make directions differ. If the real crystal orders only below 300 K, or not at all, then at 300 K its current isn't polarised, and any disordered moments may scatter more than the phonons do.", "It's in PBEsol since the DFT code's linear response in r²SCAN doesn't take magnets.", "The remaining notes are on the crystal's structure and ground state.", "r²SCAN can give a metal moments that are too large, or that the real one lacks, and can choose the wrong order."], "caution": "Some of these results are doubtful; see the notes after them.", "values": {"resistivity_300K_microohm_cm": 34, "resistivity_by_axis_300K_microohm_cm": {"a": 28, "b": 34, "c": 41}, "current_weighted_mean_free_path_300K_nm": 3.2, "currents_spin_polarisation_towards_the_majority_percent": -36, "largest_size_of_that_polarisation_along_any_direction_percent": 54, "carriers_by_spin": {"majority": {"plasma_energy_eV": 2.9, "states_at_fermi_level_per_eV_per_atom": 0.46, "electron_phonon_coupling_lambda": 0.88, "transport_electron_phonon_coupling": 0.91}, "minority": {"plasma_energy_eV": 3.1, "states_at_fermi_level_per_eV_per_atom": 0.24, "electron_phonon_coupling_lambda": 0.49, "transport_electron_phonon_coupling": 0.52}}}, "measured": ["The measured Néel temperature is 392 K, at which only one of two Mn sites orders, by neutron diffraction (Neov and Legrand, Physica Status Solidi (b), 1972).", "Measured: resistivity 62 μΩ cm (293 K)."], "structure": {"cell": {"a": 2.943, "b": 3.004, "c": 12.876}, "sites": [["Mn", "2a", 0, 0, 0], ["Mn", "4j", 0.5, 0, 0.1874], ["B", "4i", 0, 0, 0.4334], ["B", "4j", 0.5, 0, 0.3585]], "relaxed_in": "r²SCAN", "starting_structure": "a calculated one from the Materials Project"}, "ground_state": {"method": "r²SCAN", "program": "dft", "energy_above_hull_meV_per_atom": 20, "magnetic_order": "ferromagnetic"}, "notes_on_the_results": {"notes": ["The values aren't for the structure given, but for the one to which it relaxes again in PBEsol, where its volume is 5.1% smaller and its cell's proportions change by 3%. The moments within its atoms' spheres are 38% below the ground state's, and its net moment is 4.55 μB per formula unit, against the ground state's 7.04.", "The current is shared between the spins by Ziman's formula, as if only phonons scattered, and no collision flipped a spin. Its polarisation is then −36% in the mean over directions, and runs from −54% to −16% with the direction.", "Any mean free path isn't scaled to the converged plasma energies, and its convergence wasn't checked. With an eighth of the points on the mesh for the Fermi surface, the resistivity differs by under 1%. For a spin that carries much of the current, the density of states on the mesh for the Fermi surface is 4% above the converged one, so λ is probably about as much too high. The phonons' own mesh wasn't refined. The phonons were calculated directly at none of the wavevectors that would double the primitive cell, so an instability there could be missed."]}, "run_times": {"this_property": ["PBEsol single point, 2 runs (7 atoms, spin-polarised): 8 s (160 k-points) and 17 s (1,600 k-points) on 4 vCPUs (AMD EPYC).", "PBEsol relaxation (7 atoms, 675 k-points, spin-polarised, 7 steps): 11 s on 16 vCPUs (AMD EPYC).", "PBEsol DFPT electron–phonon coupling with its ground state and Boltzmann resistivity (7 atoms, 675 k-points, 25-point q-mesh, 12,800-point fine k- and q-mesh, spin-polarised): 56 min on 60 vCPUs (Intel Xeon).", "Together these used 56 vCPU-hours."]}}